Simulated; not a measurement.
{"property": "hyperfine couplings of a paramagnetic defect, as ESR and ENDOR would see them", "host": "4H-SiC", "formula": "SiC", "defect": "F on a site of C next to vanadium (V, which isn't a vacancy) on a site of Si", "symbol": "F_C–V_Si", "charge": -1, "spin_S": "3/2", "lies_on": "the hexagonal site of Si and the quasi-cubic site of C", "method": "Every coupling is calculated by DFT, and not measured, in the plane-wave PAW program VASP 6.6.1 (a patched build), with the tensors as in Szász, Hornos, Marsman and Gali (Phys. Rev. B 88, 075202). Each is under its method's name: the screened hybrid HSE06; DD-PBE0, an unscreened hybrid with a share of 1/ε∞ = 0.151 of exact exchange (with ε∞ from r²SCAN in our DFT code); the meta-GGA r²SCAN; or the GGA PBEsol. With less exact exchange a trapped carrier tends to spread further. The cell has 160 sites, on r²SCAN's lattice from our DFT code, with the Γ point alone, a cutoff of 400 eV and the PAW files C, F, Si_GW and V_pv. The starting structure and the spin came from an earlier search over sites, shapes and spins, in r²SCAN and HSE06 in our DFT code. HSE06 relaxed it at that spin, aiming at forces under 0.05 eV/Å. Each method was then made self-consistent at that one structure and spin, from HSE06's orbitals. To show the one k-point's error, which is probably smaller in the hybrids, PBEsol was also run on a 2×2×2 Monkhorst–Pack mesh. The contact term includes VASP's perturbative term for the core's polarisation at C, F and V, which VASP finds with a GGA's potential in every method. It leaves out the frozen core's polarisation at Si. No zero-field splitting is given, since this method can't give one for spins on heavier atoms or on separate anions. The calculation is scalar-relativistic, with no spin–orbit coupling, and so has no g shift and no orbital term. It has no vibrations either. Nuclear spins, moments and abundances are from EasySpin's table, after Stone (IAEA INDC(NDS)-0658 and 0650). For V the quadrupole moment is from Stone's later table (INDC(NDS)-0833).", "lab_check": "For transition-metal guests' own nuclei, the method missed its check against 28 measured couplings: HSE06's median error in a coupling's size was 39%, with 8 within 30%. DD-PBE0's was 39%, r²SCAN's 51% and PBEsol's 48%. Even the 16 d³ and d⁵ ions of V to Fe, which have little orbital moment, were all too small in size in HSE06, by 30 to 57%. The 5 d⁷ and d⁸ ions of Co, Ni and Cu, whose orbital term is left out, were all too large, by 15 to 216%. For nuclei other than transition-metal guests' own, the method passed its check against 73 measured couplings of 45 centres: HSE06's median error in a coupling's size was 7%, with 65 within 30%. DD-PBE0's was 7%, r²SCAN's 10% and PBEsol's 19%. HSE06's median error in 16 measured quadrupole couplings' sizes was 8%, and 58 of 71 centres had the point group of their source's model. Signs weren't checked, and many of the measured values were read from abstracts or from others' tables. Another 8 measured centres have no finished calculation.", "known_error": "In tests in HSE06 on a few centres, the largest coupling of the atom with the most spin changed by up to 7% in a cell twice as large (5 centres, in SiC, AlN, Si₃N₄ and HfO₂), by up to 3% with a higher cutoff and finer grids (9 centres), and by under 1% when relaxed further (10). In the first two of those tests, weaker couplings changed by up to 11% and 6%. All of those were at the Γ point. For five more centres in smaller cells of InGaZnO₄, In₂O₃ and ZnO, three of them at a mean-value point, the higher cutoff and finer grids changed none by over 4%. In narrower gaps the spin reaches further, and the errors are larger: for Se⁺ in Si, in PBEsol, 512 sites on a mesh changed the nearest Si's coupling by about 20%, and a weaker one by over a factor of two. Each PAW file was tested on a few small radicals or free ions, against all-electron X2C in PySCF in the same functional, with the coupling's operator by our own code. Each isotope below has VASP's error in a for the worst test with s-like spin, and for the worst with pure p or d spin, whose a comes from polarisation alone, where there was such a test. Those errors are percentages of the all-electron HSE06 value, and a positive one lies on the side away from zero. With p or d spin, much of r²SCAN's and PBEsol's difference from HSE06 in a is this error in the core's treatment, so b and the atoms' spins compare the functionals more fairly. The field gradients weren't tested in that way. Quadrupole couplings of B, Zn, Ga, Ge and In may be somewhat off. Searching 61 defects again, with three times the random moves, found a lower state at 7 of their 183 stable charges (4%).", "definitions": "Couplings are for H = S·A·I, with the state's whole spin S, and include the sign of the isotope's magnetic moment. The isotropic part a is the contact term. The axial part b is half of the dipolar principal value of largest size, so an axial tensor has a + 2b along its axis and a − b across it. At g = 2, 28.0 MHz splits a line by 1 mT. Vzz is the electric field gradient's principal value of largest size, and η is |Vxx − Vyy|/|Vzz|. In the methods other than HSE06, b and Vzz are from the principal values whose axes lie nearest to HSE06's. An atom's spin is the net spin, in electrons, of all the space that is nearer to it than to any other atom, so a vacancy's is shared among its neighbours. The parts by angular momentum are those within its PAW sphere, which misses much of a diffuse orbital and can take in some of a neighbour's. Places are in Å from the defect's middle. They and the axes are in the Cartesian frame of the primitive cell below. A small v is a vacancy.", "notes": ["Another state, with S = 1/2, was relaxed too, and in HSE06 lies 0.18 eV above this one.", "Spin lies in the d shell of V. Except in high-spin d⁵ and octahedral d³, the missing orbital term can change its couplings by up to a factor of three, or even their sign."], "structure_in_HSE06": {"in_words": "One F lies 0.83 Å from a 4-fold site of C, with 1 Si at 1.62 Å and 1 V at 1.97 Å. One V lies 0.33 Å from a 4-fold site of Si, with 1 F at 1.97 Å and 3 C at 2.04 to 2.13 Å. Those two atoms are 1.97 Å apart.", "atoms_as_element_x_y_z_spin": ["F 0.58 -0.32 -0.73 0.07", "V -0.58 0.32 0.73 2.24", "Si 0.65 -0.38 -2.35 0.00", "C -0.82 0.47 2.75 0.00", "C -2.43 -0.45 0.04 0.00", "C -0.84 2.32 0.04 0.00", "Si 2.19 0.49 0.88 0.14", "Si 0.67 -2.15 0.88 0.14", "C 0.67 1.44 -2.56 0.00", "C -0.91 -1.31 -2.56 0.00", "C 2.23 -1.30 -2.53 0.00"]}, "spin_on_all_atoms_by_element": {"HSE06": {"C": 0.2, "F": 0.07, "Si": 0.49, "V": 2.24}, "DD-PBE0": {"C": 0.23, "F": 0.07, "Si": 0.51, "V": 2.18}, "r²SCAN": {"C": 0.23, "F": 0.07, "Si": 0.53, "V": 2.17}, "PBEsol": {"C": 0.31, "F": 0.08, "Si": 0.58, "V": 2.03}, "PBEsol on the mesh": {"C": 0.33, "F": 0.08, "Si": 0.58, "V": 2.02}}, "isotopes": {"⁵¹V": {"I": "7/2", "γ/2π_MHz/T": 11.213, "Q_barn": -0.052, "natural_abundance_percent": 99.75, "tests_on_radicals": {"with pure d spin": {"all_electron_a_in_HSE06_MHz": -278, "VASP's_error_percent": {"HSE06": 1, "PBEsol": 5}}}}, "¹⁹F": {"I": "1/2", "γ/2π_MHz/T": 40.078, "natural_abundance_percent": 100.0, "tests_on_radicals": {"with s-like spin": {"all_electron_a_in_HSE06_MHz": 999, "VASP's_error_percent": {"HSE06": -1, "r²SCAN": 7, "PBEsol": 0}}, "with pure p spin": {"all_electron_a_in_HSE06_MHz": 153, "VASP's_error_percent": {"HSE06": 32, "r²SCAN": 205, "PBEsol": 59}}, "VASP's_error_in_b_in_HSE06_percent": 1}}, "²⁹Si": {"I": "1/2", "γ/2π_MHz/T": -8.465, "natural_abundance_percent": 4.6832, "tests_on_radicals": {"with s-like spin": {"all_electron_a_in_HSE06_MHz": -416, "VASP's_error_percent": {"HSE06": 1, "r²SCAN": -5, "PBEsol": 2}}, "with pure p spin": {"all_electron_a_in_HSE06_MHz": -145, "VASP's_error_percent": {"HSE06": 3, "r²SCAN": -15, "PBEsol": 8}}, "VASP's_error_in_b_in_HSE06_percent": -1}}, "¹³C": {"I": "1/2", "γ/2π_MHz/T": 10.708, "natural_abundance_percent": 1.07, "tests_on_radicals": {"with s-like spin": {"all_electron_a_in_HSE06_MHz": 288, "VASP's_error_percent": {"HSE06": 1, "r²SCAN": 9, "PBEsol": 5}}, "with pure p spin": {"all_electron_a_in_HSE06_MHz": 83.2, "VASP's_error_percent": {"HSE06": 5, "r²SCAN": 40, "PBEsol": 19}}, "VASP's_error_in_b_in_HSE06_percent": 3}}}, "about_the_shells": "No symmetry was imposed on the runs. The approximate point group has those of the crystal's operations that keep the nearby atoms within 0.07 Å (0.2 Å in a flexible network, if its bonds match), and the main spins and their couplings within 15%, in HSE06 or on a mesh if one was run. Spins and tensors are averaged over it, since the supercell and its k-point often have less symmetry than the defect. Where they split like nuclei by more than that, the group found is too low. A shell is the nuclei of one element that lie about as far from the defect's middle and whose principal values match within about 5% of the largest, by symmetry or by chance. Its values are their mean, and its place, neighbours and axis are those of one of them. Only the defect's own atoms, those with the most spin and the most strongly coupled are given, and none that lies nearly as close to the defect's image in the next cell. The values are for one frozen structure, whose spin can be gathered on fewer atoms than ESR finds. A real centre that hops or tunnels between like distortions shows their average, and one on another of the host's sites may differ.", "approximate_point_group": "Cs", "shells": [{"nucleus": "⁵¹V", "count": 1, "role": "the defect's own and the one with the most spin in HSE06", "place_Å": "-0.58 0.32 0.73", "neighbours": "1 F at 1.97 Å and 3 C at 2.04 to 2.13 Å", "spin_on_each_atom": {"HSE06": 2.244, "DD-PBE0": 2.184, "r²SCAN": 2.171, "PBEsol": 2.033, "PBEsol on the mesh": 2.016}, "spin_in_its_sphere_in_HSE06": {"s": 0.02, "p": 0.043, "d": 2.035}, "isotropic_a_MHz": {"HSE06": -43.7, "DD-PBE0": -43.0, "PBEsol": -41.1, "PBEsol on the mesh": -39.8}, "core's_part_of_a_in_HSE06_MHz": -175, "axial_b_MHz": {"HSE06": 35.5, "DD-PBE0": 35.3, "r²SCAN": 32.2, "PBEsol": 34.3, "PBEsol on the mesh": 33.9}, "principal_values_in_HSE06_MHz": [-98.4, -60.0, 27.4], "axis_of_b_in_HSE06": "0.50 0.87 0.00", "quadrupole_coupling_eQVzz/h_MHz": {"HSE06": 9.41, "DD-PBE0": 9.02, "r²SCAN": 7.92, "PBEsol": 8.11, "PBEsol on the mesh": 7.84}, "η_in_HSE06": 0.89}, {"nucleus": "¹⁹F", "count": 1, "role": "the defect's own", "place_Å": "0.58 -0.32 -0.73", "from_the_nearest_atom_with_the_most_spin_Å": 1.97, "neighbours": "1 Si at 1.62 Å and 1 V at 1.97 Å", "spin_on_each_atom": {"HSE06": 0.071, "DD-PBE0": 0.073, "r²SCAN": 0.073, "PBEsol": 0.077, "PBEsol on the mesh": 0.077}, "spin_in_its_sphere_in_HSE06": {"p": 0.023}, "isotropic_a_MHz": {"r²SCAN": 35.2, "PBEsol": 2.69, "PBEsol on the mesh": 8.34}, "core's_part_of_a_in_HSE06_MHz": -13.7, "axial_b_MHz": {"HSE06": 21.3, "DD-PBE0": 21.8, "r²SCAN": 21.5, "PBEsol": 22.5, "PBEsol on the mesh": 22.7}, "principal_values_in_HSE06_MHz": [53.0, -14.1, -7.54], "axis_of_b_in_HSE06": "0.50 0.87 0.00"}, {"nucleus": "²⁹Si", "count": 2, "place_Å": "0.67 -2.15 0.88", "from_the_nearest_atom_with_the_most_spin_Å": 2.77, "neighbours": "3 C at 1.86 to 1.93 Å", "spin_on_each_atom": {"HSE06": 0.137, "DD-PBE0": 0.136, "r²SCAN": 0.139, "PBEsol": 0.13, "PBEsol on the mesh": 0.127}, "spin_in_its_sphere_in_HSE06": {"s": 0.014, "p": 0.048, "d": 0.006}, "isotropic_a_MHz": {"HSE06": -39.7, "DD-PBE0": -38.0, "r²SCAN": -45.8, "PBEsol": -33.5, "PBEsol on the mesh": -33.0}, "axial_b_MHz": {"HSE06": -6.45, "DD-PBE0": -6.25, "r²SCAN": -6.66, "PBEsol": -5.52, "PBEsol on the mesh": -5.49}, "principal_values_in_HSE06_MHz": [-52.6, -33.9, -32.5], "axis_of_b_in_HSE06": "-0.33 0.92 -0.21"}, {"nucleus": "¹³C", "count": 2, "place_Å": "-0.84 -3.05 0.08", "from_the_nearest_atom_with_the_most_spin_Å": 3.45, "neighbours": "4 Si at 1.88 to 1.93 Å", "spin_on_each_atom": {"HSE06": 0.046, "DD-PBE0": 0.045, "r²SCAN": 0.046, "PBEsol": 0.044, "PBEsol on the mesh": 0.045}, "spin_in_its_sphere_in_HSE06": {"s": 0.005, "p": 0.018}, "isotropic_a_MHz": {"HSE06": 12.0, "DD-PBE0": 11.6, "r²SCAN": 13.6, "PBEsol": 10.3, "PBEsol on the mesh": 11.0}, "core's_part_of_a_in_HSE06_MHz": -0.95, "axial_b_MHz": {"HSE06": 1.48, "DD-PBE0": 1.45, "r²SCAN": 1.52, "PBEsol": 1.37, "PBEsol on the mesh": 1.39}, "principal_values_in_HSE06_MHz": [15.0, 10.7, 10.4], "axis_of_b_in_HSE06": "0.34 0.89 0.31"}, {"nucleus": "²⁹Si", "count": 2, "place_Å": "0.67 3.14 0.71", "from_the_nearest_atom_with_the_most_spin_Å": 3.08, "neighbours": "4 C at 1.84 to 1.91 Å", "spin_on_each_atom": {"HSE06": 0.029, "DD-PBE0": 0.031, "r²SCAN": 0.03, "PBEsol": 0.035, "PBEsol on the mesh": 0.036}, "spin_in_its_sphere_in_HSE06": {"s": 0.004, "p": 0.003, "d": 0.004}, "isotropic_a_MHz": {"HSE06": -13.5, "DD-PBE0": -14.1, "r²SCAN": -15.2, "PBEsol": -15.8, "PBEsol on the mesh": -14.4}, "axial_b_MHz": {"HSE06": -0.39, "DD-PBE0": -0.38, "r²SCAN": -0.4, "PBEsol": -0.36, "PBEsol on the mesh": -0.35}, "principal_values_in_HSE06_MHz": [-14.3, -13.4, -12.8], "axis_of_b_in_HSE06": "0.67 0.57 0.46"}, {"nucleus": "¹³C", "count": 1, "place_Å": "-0.82 0.47 2.75", "from_the_nearest_atom_with_the_most_spin_Å": 2.04, "neighbours": "3 Si at 1.84 Å and 1 V at 2.04 Å", "spin_on_each_atom": {"HSE06": -0.001, "DD-PBE0": 0.002, "r²SCAN": -0.004, "PBEsol": 0.006, "PBEsol on the mesh": 0.007}, "spin_in_its_sphere_in_HSE06": {"s": -0.005, "p": -0.023}, "isotropic_a_MHz": {"HSE06": -9.94, "DD-PBE0": -9.41, "r²SCAN": -9.2, "PBEsol": -8.67, "PBEsol on the mesh": -8.63}, "core's_part_of_a_in_HSE06_MHz": 1.38, "axial_b_MHz": {"HSE06": -0.44, "DD-PBE0": -0.45, "r²SCAN": -0.35, "PBEsol": -0.55, "PBEsol on the mesh": -0.5}, "principal_values_in_HSE06_MHz": [-10.8, -9.51, -9.49], "axis_of_b_in_HSE06": "0.83 -0.48 0.29"}, {"nucleus": "²⁹Si", "count": 2, "place_Å": "-2.37 -0.41 3.24", "from_the_nearest_atom_with_the_most_spin_Å": 3.17, "neighbours": "4 C at 1.84 to 1.91 Å", "spin_on_each_atom": {"HSE06": 0.011, "DD-PBE0": 0.012, "r²SCAN": 0.013, "PBEsol": 0.016, "PBEsol on the mesh": 0.017}, "spin_in_its_sphere_in_HSE06": {"s": 0.003, "p": 0.005}, "isotropic_a_MHz": {"HSE06": -8.82, "DD-PBE0": -8.64, "r²SCAN": -9.16, "PBEsol": -7.25, "PBEsol on the mesh": -8.55}, "axial_b_MHz": {"HSE06": -0.71, "DD-PBE0": -0.7, "r²SCAN": -0.71, "PBEsol": -0.67, "PBEsol on the mesh": -0.64}, "principal_values_in_HSE06_MHz": [-10.2, -8.25, -7.98], "axis_of_b_in_HSE06": "0.93 0.22 -0.30"}, {"nucleus": "¹³C", "count": 2, "place_Å": "-2.43 -0.45 0.04", "from_the_nearest_atom_with_the_most_spin_Å": 2.13, "neighbours": "3 Si at 1.84 to 1.85 Å and 1 V at 2.13 Å", "spin_on_each_atom": {"HSE06": 0.001, "DD-PBE0": 0.008, "r²SCAN": 0.01, "PBEsol": 0.022, "PBEsol on the mesh": 0.027}, "spin_in_its_sphere_in_HSE06": {"s": -0.005, "p": -0.021}, "isotropic_a_MHz": {"HSE06": -9.48, "DD-PBE0": -8.36, "r²SCAN": -6.63, "PBEsol": -6.61, "PBEsol on the mesh": -7.1}, "core's_part_of_a_in_HSE06_MHz": 1.29, "axial_b_MHz": {"HSE06": -0.33, "DD-PBE0": -0.38, "r²SCAN": -0.43, "PBEsol": -0.5, "PBEsol on the mesh": -0.59}, "principal_values_in_HSE06_MHz": [-10.1, -9.43, -8.87]}], "agreement_between_methods": {"about": "Each is against HSE06. The overlap is 1 − Σ|s − s′|/Σ(|s| + |s′|) over all atoms, and is 1 where their spins are the same. The counts and the mean are over the shells above that have a principal value of 5 MHz or more in HSE06, and the mean is of the changes' sizes, in the principal value whose axis lies nearest to that of HSE06's largest.", "DD-PBE0": {"overlap_of_the_atoms'_spins": 0.98, "shells_with_the_same_sign_of_a": "8 of 8", "same_strongest_shell": true, "mean_change_in_the_largest_principal_value_percent": 4}, "r²SCAN": {"overlap_of_the_atoms'_spins": 0.97, "shells_with_the_same_sign_of_a": "8 of 8", "same_strongest_shell": false, "mean_change_in_the_largest_principal_value_percent": 21}, "PBEsol": {"overlap_of_the_atoms'_spins": 0.92, "shells_with_the_same_sign_of_a": "8 of 8", "same_strongest_shell": true, "mean_change_in_the_largest_principal_value_percent": 14}}, "host_crystal": {"space_group": "P6_3mc", "primitive_cell_Å": ["3.0779 0.0000 0.0000", "-1.5390 2.6655 0.0000", "0.0000 0.0000 10.0772"], "supercell_matrix": [[0, 4, 0], [2, -1, -1], [-5, -2, 0]], "nearest_image_Å": 12.3}, "run_times": ["a rough start in PBEsol or PBEsol+U, an HSE06 relaxation, and the couplings in HSE06 and then in the three other methods, and in PBEsol on a mesh, in VASP (160 atoms): 5,366 s on 16 vCPUs (AMD EPYC).", "a rough start in PBEsol or PBEsol+U and an HSE06 relaxation of the other state, in VASP (160 atoms): 3,491 s on 16 vCPUs (Intel Xeon)."]}